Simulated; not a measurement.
{"formula": "Cd4BeS5", "space_group": "I-4", "property": "point defect", "of": {"defect": "Li on Cd's site"}, "method": {"name": "HSE06 supercell at one k-point, with the atoms held where r²SCAN left them after a search in PBEsol, and corrected for its size", "program": "VASP 6.6.1, with our DFT code for the band gap and the permittivities, and pydefect 0.10.1 for the correction"}, "notes": ["Charges from +1 to −1 were calculated, in a supercell of 50 atoms whose images lie 10.6 Å apart. There, at one mean-value k-point, away from Γ, VASP relaxed ten defect structures with PBEsol, and then, with r²SCAN, the best at each charge that the defect held. A relaxation stops, often at its first step in the second functional, once it is predicted to gain under 4 meV more in the first or 8 meV in the second, and that gain is counted. One that runs out of steps may have up to 50 meV left. The size correction (after Kumagai and Oba) uses a static permittivity of 9.1.", "This Li has no valence electron left to give once the defect's charge is −1, so at +1 the further holes are on the host's atoms. Only the nearest neighbours are listed, so longer bonds may be left out.", "The remaining notes are on the crystal's structure and ground state.", "The gap in r²SCAN is typically 20 to 30% too narrow, by our tests."], "caution": "Some of these results are doubtful; see the notes after them.", "values": {"host_band_gap_eV": 2.6, "stable_charges": [1, -1], "transition_levels": [{"charges": "+1/-1", "above_valence_band_eV": 0.48, "below_conduction_band_eV": 2.12}]}, "structure": {"cell": {"a": 8.922, "c": 5.691}, "sites": [["Cd", "8g", 0.1045, 0.2902, 0.4999], ["Be", "2a", 0, 0, 0], ["S", "2c", 0, 0.5, 0.25], ["S", "8g", 0.0837, 0.8217, 0.786]], "relaxed_in": "r²SCAN", "starting_structure": "a calculated one, made by putting other elements into a structure from the Materials Project or the Crystallography Open Database and relaxing it with the learned potential PET-OMat"}, "ground_state": {"method": "r²SCAN", "program": "our DFT code", "energy_above_hull_meV_per_atom": 25, "magnetic_order": "none"}, "notes_on_the_results": {"notes": ["VASP then ran HSE06 on three of the defect's structures and on the perfect cell, with the atoms held. Those are the states that were stable in r²SCAN or might become so, and the hybrid hasn't tested any other charge. The valence-band top is the perfect cell's highest level, moved by r²SCAN's step from its k-point to the true top, and the gap of 2.6 eV is HSE06's by our DFT code.", "As the Fermi level rises through the gap, the defect's charge goes from +1 to −1. (+1/−1) lies 0.48 eV above the valence-band top and 2.12 eV below the conduction-band bottom. It takes more than one electron at once (negative U), and there the charge 0 lies 0.35 eV higher by a hydrogen-like estimate.", "Counting from the valence-band top, the study from r²SCAN's energies, in the same gap, has (+1/−1) at 0.37 eV.", "At a charge of −1, it has 4 S at 2.42 to 2.48 Å, where Cd had 4 S at 2.54 Å. At a charge of +1, it has 4 S at 2.31 to 2.43 Å, where Cd had 4 S at 2.54 Å, and lies 0.5 Å off the site, and one S atom has moved 1.3 Å off its site, and two S have formed a bond of 2.11 Å.", "HSE06 often makes so wide a gap too narrow, by a few tenths of an eV or, in the widest, by over 2 eV, so levels may lie further from one edge or both than is given, and one just inside the true gap may be missed."], "on_the_method": {"known_error": "Only two deep acceptors' levels were checked, which were 0.06 and 0.13 eV deeper than measured."}}, "run_times": {"this_property": ["Our DFT code, r²SCAN single point (10 atoms, 45 k-points): 7 s on 4 vCPUs (Intel Xeon 6975P-C).", "Our DFT code, HSE06 single point (10 atoms, 45 k-points): 35 s on 16 vCPUs (AMD EPYC).", "Our DFT code, r²SCAN single point with band energies (10 atoms, 5×5×5 k-mesh, bands at 4 k-points): 13 s on 4 vCPUs (AMD EPYC).", "Our DFT code, r²SCAN DFPT Γ-point phonons, permittivity and Born charges with their ground state (10 atoms, 81 k-points, further k-points of its own for the field's response): 49 s on 16 vCPUs (AMD EPYC).", "pydefect, finite-size charge corrections, 18 runs: 2 to 3 s each on 4 vCPUs, summing to 45 s.", "Its runs, timed or not, include those on the perfect crystal, and the semilocal search for the defect's structures."]}}